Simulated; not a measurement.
{"formula": "SnP2O3Cl8", "space_group": "P-1", "property": "refractive index and optical absorption", "method": {"name": "r²SCAN+rVV10 by independent particles, moved to HSE06's gap, without excitons, local fields, phonons or spin–orbit coupling", "program": "dft", "known_error": "In our tests on three crystals of molecules or rare-gas atoms the refractive index was 6 to 9% too high, partly because their relaxed cells are denser than the measured ones."}, "notes": ["The onsets rest on HSE06's gap, which is too narrow in such crystals, and leave out excitons, which lower a real edge and so take back much of that error, or reverse it. In our two tests, that gap lay 0.3 and 0.4 eV above the measured edge of absorption.", "The remaining notes are on the crystal's structure and ground state.", "In a crystal of molecules, the gap in r²SCAN+rVV10 was typically 35 to 45% narrower than by G₀W₀ in our tests."], "values": {"refractive_index_at_long_wavelengths": 1.72, "electronic_permittivity": 2.95, "refractive_index_at_589_nm": 1.74, "refractive_index_at_589_nm_by_polarisation": {"at 18° from a": 1.73, "at 49° from c": 1.74, "at 39° from b": 1.76}, "birefringence_at_long_wavelengths": 0.031, "birefringence_at_589_nm": 0.034, "abbe_number": 42, "onset_of_direct_absorption_at_1_per_μm_eV": 4.87, "onset_above_band_gap_eV": 0.13, "onset_of_direct_absorption_at_10_per_μm_eV": 5.65, "direct_absorption_at_589_nm_per_μm": 0, "efficiency_of_an_ideal_solar_cell_0.5_μm_thick_by_direct_absorption_percent": 0.0}, "structure": {"cell": {"a": 8.445, "b": 8.791, "c": 10.476, "alpha": 69.91, "beta": 71.09, "gamma": 65.12}, "sites": [["Sn", "2i", 0.094, 0.2085, 0.2598], ["P", "2i", 0.2148, 0.7865, 0.4349], ["P", "2i", 0.2256, 0.8065, 0.8731], ["O", "2i", 0.0527, 0.8096, 0.8639], ["O", "2i", 0.1393, 0.8034, 0.5824], ["O", "2i", 0.1459, 0.9378, 0.3201], ["Cl", "2i", 0.0423, 0.4883, 0.7987], ["Cl", "2i", 0.1826, 0.5865, 0.4113], ["Cl", "2i", 0.2189, 0.7965, 0.0651], ["Cl", "2i", 0.2528, 0.1777, 0.4222], ["Cl", "2i", 0.2777, 0.0156, 0.7573], ["Cl", "2i", 0.3359, 0.1735, 0.0687], ["Cl", "2i", 0.4293, 0.6065, 0.8194], ["Cl", "2i", 0.4794, 0.7194, 0.4018]], "relaxed_in": "r²SCAN+rVV10", "starting_structure": "a measured one from the Crystallography Open Database"}, "ground_state": {"method": "r²SCAN+rVV10", "program": "dft", "energy_above_hull_meV_per_atom": 0, "magnetic_order": "none"}, "notes_on_the_results": {"notes": ["Every transition is moved up by 0.93 eV, which makes the least direct gap 4.78 eV, as in HSE06. The band gap in HSE06 is 4.75 eV, and without phonons nothing is absorbed between the two.", "The transition across r²SCAN+rVV10's least direct gap, at Γ, is weak: its Kane energy 2|p|²/m is 0.24 eV, as a mean over polarisations. The first transition at that point whose mean Kane energy is 1 eV or more lies 2.24 eV higher.", "Some polarisation reaches 1 per μm at 4.80 eV, and at 5.22 eV all of them do, a spread of 0.42 eV.", "Up to 12 eV, the mean ε₂, smoothed, has 5 peaks, of which the lowest in energy and the most prominent are 0.64 at 5.7 eV, 3.4 at 8.9 eV, 3.8 at 9.9 eV and 4.2 at 11.1 eV."]}, "run_times": {"this_property": ["HSE06 single point with band energies (28 atoms, 12 k-points, bands at 1 k-point): 2.8 min on 32 vCPUs (AMD EPYC).", "r²SCAN+rVV10 single point with independent-particle optics, 2 runs (28 atoms, 36 k-points): 27 s (1 k-point for the optics, 61 empty bands) and 6.1 min (120 empty bands) on 16 vCPUs (AMD EPYC).", "Together these used 3.3 vCPU-hours."]}}